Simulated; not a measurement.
{"formula": "LaRh2B2C", "space_group": "I4/mmm", "property": "surface energy and work function", "of": {"face": "(1 1 2)", "termination": "B, with LaRh2C at 0.71 Å beneath it as cut"}, "method": {"name": "r²SCAN on a slab", "program": "dft", "known_error": "In our r²SCAN tests, work functions were 0.2 eV too low on average and up to 0.7 (37 faces of 16 crystals), and five elements' mean surface energies within 21% of measurement; compounds' are untested."}, "notes": ["The surface stress is rough: in our test on one face of a metal, it went from 0.8 to 1.9 N/m with the mesh and the thickness.", "The cut breaks 12.5 La–Rh (3.23 Å), 12.5 Rh–B (2.22 Å), 6.2 La–C (2.75 Å), 6.2 La–La (3.89 Å) and 6.2 Rh–Rh (2.75 Å) bonds per nm², besides 18.7 La–B (3.13 to 3.65 Å) contacts, for the two new faces together.", "The slab is bare and stoichiometric. A learned potential (PET-OMat) chose its cut and starting positions, from which r²SCAN relaxed it. A reconstruction may have been missed, and no other thickness was tried."], "values": {"surface_energy_J_per_m2": 1.55, "work_function_eV": 3.89, "tensile_surface_stress_averaged_over_directions_N_per_m": 1.7, "outer_atoms_move_out_from_slab_middle_A": {"B": -0.4}}, "structure": {"cell": {"a": 3.885, "c": 10.307}, "sites": [["La", "2a", 0, 0, 0], ["Rh", "4d", 0, 0.5, 0.25], ["B", "4e", 0, 0, 0.3544], ["C", "2b", 0, 0, 0.5]], "relaxed_in": "r²SCAN", "starting_structure": "a calculated one from the Materials Project", "slab": {"atoms": 30, "thickness_A": 12.1, "surface_cell": {"a": 5.49, "b": 5.84, "gamma": 90.0}}}, "ground_state": {"method": "r²SCAN", "program": "dft", "energy_above_hull_meV_per_atom": 0, "magnetic_order": "none"}, "run_times": {"this_property": ["The learned potential PET-OMat, first guess at the structure, which DFT may not use (6 atoms): 8 s on 4 vCPUs (AMD EPYC).", "The learned potential PET-OMat, screening and relaxations of candidate slabs, 3 runs (at most 112 atoms): from 39 s (1 face) to 4.2 min (12 faces) on 16 vCPUs (AMD EPYC), summing to 5.7 min.", "r²SCAN relaxation in a fixed cell, 3 runs (cell with vacuum): from 20 s (18 atoms, 100 k-points, 6 steps) to 83 s (48 atoms, 35 k-points, 7 steps) on 16 vCPUs (AMD EPYC), summing to 2.3 min.", "r²SCAN single point, 4 runs: from 14 s (18 atoms, 196 k-points, cell with vacuum) to 72 s (48 atoms, 70 k-points, cell with vacuum) on 16 vCPUs (AMD EPYC), summing to 2.6 min.", "r²SCAN single point, 2 runs (6 atoms): 34 s (2,548 k-points) and 63 s (2,700 k-points) on 4 vCPUs (AMD EPYC).", "Together these used 2.9 vCPU-hours.", "These runs were for 3 cuts of its faces together."]}}